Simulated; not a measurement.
{"formula": "MgNiPt6", "space_group": "P4/mmm", "property": "Bader charges", "method": {"name": "r²SCAN, with Bader's analysis of the density", "program": "our DFT code", "known_error": "In our tests on over 100 crystals, our DFT code's and VASP's mean charges of an element differed by 0.01 e in the median, and by about 0.3 e at most, in perchlorates, where our DFT code's match a calculation with all the electrons."}, "notes": ["Sites are numbered by element in the order of the structure's list, and are given only where an element's atoms differ by 0.05 e or more.", "A Bader charge is not an oxidation state: in a salt it's usually smaller, and in an alloy it also counts how the atoms share the space.", "Our own script averages the atoms' charges, and gives any maximum of the density on a bond between two like atoms of a non-metal or metalloid to those atoms.", "Electrons between the atoms, as in an electride, count as an atom's unless the density has a maximum there.", "The values leave out spin–orbit coupling.", "The remaining notes are on the crystal's structure and ground state.", "r²SCAN can give a metal moments that are too large, or that the real one lacks, and can choose the wrong order."], "caution": "The crystal's structure or ground state is in some doubt; see the notes after the results.", "values": {"mean_charges_e": {"Mg": 1.66, "Ni": 0.57, "Pt": -0.37}, "charges_of_unlike_sites_e": {"Pt1": -0.56, "Pt2": -0.18, "Pt3": -0.37}, "mean_basin_volumes_Å3": {"Mg": 4.9, "Ni": 9.9, "Pt": 17.2}}, "structure": {"cell": {"a": 3.887, "c": 7.806}, "sites": [["Mg", "1a", 0, 0, 0], ["Ni", "1b", 0, 0, 0.5], ["Pt", "1c", 0.5, 0.5, 0], ["Pt", "1d", 0.5, 0.5, 0.5], ["Pt", "4i", 0, 0.5, 0.2558]], "relaxed_in": "r²SCAN", "starting_structure": "a calculated one from the Alexandria database"}, "ground_state": {"method": "r²SCAN", "program": "our DFT code", "energy_above_hull_meV_per_atom": 16, "magnetic_order": "antiferromagnetic", "kind_of_order_is_decided_in_this_method": false}, "notes_on_the_results": {"notes": ["The remaining notes are on the crystal's structure and ground state.", "The magnetic order is undecided, since the lowest states are too close to rank with confidence.", "In its magnetic order, a distortion strains the crystal by up to 0.4% and shifts atoms by up to 0.02 Å, which is averaged out in the structure that is given."]}, "run_times": {"this_property": ["Our DFT code, r²SCAN single point with Bader charges (32 atoms, 512 k-points, spin-polarised): 8.3 min on 16 vCPUs (AMD EPYC)."]}}